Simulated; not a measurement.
{"formula": "K2NiF4", "space_group": "I4/mmm", "property": "electronic permittivity and Born charges", "method": {"name": "HSE06 perturbation theory, with the ions held, on the structure from r²SCAN+U (U = 2.4 eV on Ni), in its magnetic order and averaged over that order's domains", "program": "dft", "known_error": "In our tests of HSE06 on 15 magnetic insulators, beside four in which it gave no value or didn't finish, the electronic permittivity was typically 6% from the measured one, and no crystal's mean error was much over 10%, except in two compounds of Eu, whose values were 20 and 51% too high."}, "notes": ["The indices and the reflectance, at normal incidence, hold well below the gap and above the vibrations, and the polarisability is by Clausius and Mossotti's relation. A single permittivity is a mean over directions, and the single index and the reflectance follow from the mean electronic permittivity. The principal indices are listed lowest first, and the birefringence is their spread.", "Tensors have x along a and y in the plane of a and b, and a Born tensor is that of the atom at its site's listed position, with a row for each direction of the field. An element's sites are numbered in the structure's order.", "The structure's stability wasn't tested in HSE06.", "The remaining notes are on the crystal's structure and ground state.", "In our tests on five chlorides and bromides, the gap in r²SCAN with a U was up to 1.5 eV too narrow. We have tested no fluoride, whose gap may be several eV too narrow.", "r²SCAN+U can choose the wrong magnetic order, or give one to a crystal that really has none."], "structure": {"cell": {"a": 4.01, "c": 13.039}, "sites": [["K", "4e", 0, 0, 0.3548], ["Ni", "2a", 0, 0, 0], ["F", "4c", 0, 0.5, 0], ["F", "4e", 0, 0, 0.1539]], "relaxed_in": "r²SCAN+U (U = 2.4 eV on Ni)", "starting_structure": "a measured one from the Crystallography Open Database"}, "values": {"electronic_permittivity": 2.1, "refractive_index": 1.45, "principal_refractive_indices": [1.44, 1.453, 1.453], "birefringence": 0.013, "reflectance_below_the_gap": 0.034, "electronic_polarisability_Å3_per_formula_unit": 6.71, "electronic_permittivity_tensor": [[2.11, 0, 0], [0, 2.11, 0], [0, 0, 2.07]], "born_charges_e": [{"site": "K", "mean": 1.18, "tensor": [[1.16, 0, 0], [0, 1.16, 0], [0, 0, 1.21]]}, {"site": "Ni", "mean": 2.07, "tensor": [[2.15, 0, 0], [0, 2.15, 0], [0, 0, 1.91]]}, {"site": "F1", "mean": -1.11, "tensor": [[-0.85, 0, 0], [0, -1.73, 0], [0, 0, -0.74]]}, {"site": "F2", "mean": -1.1, "tensor": [[-0.94, 0, 0], [0, -0.94, 0], [0, 0, -1.42]]}]}, "measured": ["The measured refractive index is 1.432, with very low double refraction, on a powder (Swanson et al., NBS Monograph 25, Section 10, 1972).", "An index that is measured with visible or near-infrared light lies above its long-wavelength limit, and the more so the nearer the light is to the gap."], "ground_state": {"method": "r²SCAN+U", "program": "dft", "energy_above_hull_meV_per_atom": 0, "magnetic_order": "antiferromagnetic"}, "run_times": {"this_property": ["HSE06 single point (14 atoms, 16 k-points, spin-polarised): 14 s on 16 vCPUs (AMD EPYC).", "HSE06 DFPT permittivity and Born charges with their ground state (14 atoms, 16 k-points, further k-points of its own for the field's response, spin-polarised): 1.7 min on 16 vCPUs (AMD EPYC).", "Together these used 30 vCPU-minutes."]}}